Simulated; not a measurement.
{"material": "GaN with Mg on 16.7% of the cation sites and Zr on 16.7% of the cation sites, stress-free", "series": ["GaN with 8 Mg on cation sites and 8 X on cation sites, in a cell of 48 formula units, stress-free: the element X changes", "GaN with n Mg on cation sites and n Zr on cation sites, in a cell of 48 formula units, stress-free: the number n changes", "GaN with 8 X on cation sites and 8 Zr on cation sites, in a cell of 48 formula units, stress-free: the element X changes"], "method": "Plane-wave PAW DFT in our DFT code, with static nuclei, in a neutral periodic cell of 48 formula units, Ga32Mg8Zr8N48. Structures were searched with the learned potential PET-MAD, which also proposed the steps, and relaxed on r²SCAN+rVV10's forces at the k-point (¼, ¼, ¼). Values in r²SCAN, PBEsol and LDA are each relaxed again in that functional, on its own lattice, and HSE06's are single points on the r²SCAN+rVV10 structures. Energies, gaps and charges are taken on four k-points that include Γ, after a search for lower electronic states, which also tries spin in the main method, and in the others if the gap is narrow. A gap is between the last filled and the first empty level there, a defect's included. The smooth cutoff is centred at 570 eV, or 510 eV in HSE06. The cell's size and c/a are free, and it keeps its hexagonal or cubic shape. The cations are in one fixed quasi-random arrangement. Coordinations are Hoppe's effective ones, with their weighted bond lengths. The layered structure is the wurtzite's own cell, relaxed with each column's mean buckling held at zero, so it needn't be a minimum. Rock salt and zinc blende have a quasi-random arrangement of their own. Two cells' levels are lined up by the mean electrostatic potential at their N atoms. There is no vibrational, surface or interface energy.", "known_errors": ["The checks against measurements give mean differences, for r²SCAN+rVV10 unless another method is named. Our marks were set beforehand. A value's is in brackets, and changes between compositions or stresses have to be within 50% of their size, with 80% going the right way.", "The lattice constant a, against AlScN and GaScN films: 0.8% off on 13 values (mark 1%); the changes are 31% off; 9 of 9 go the right way. This met our marks.", "The ratio c/a, against AlScN, AlBN, GaScN and ZnMgO films: 0.9% off on 20 values (mark 1.5%); the changes are 33% off; 12 of 12 go the right way. This met our marks.", "The HSE06 gap, against AlScN, AlBN, AlYN and ZnMgO films: 12% off on 13 values (mark 10%); the changes are 39% off; 7 of 8 go the right way. This missed our marks.", "The dopant's share past which rock salt is lower than wurtzite, against where it first appears in films: 33% off on 4 values (mark 25%). This missed our marks. It's 49% against 35 to 40% in AlScN, 37% against 58% in ZnMgO, and 19% against 30% in AlCrN.", "Other dopants weren't checked, nor the effects of vacancies or strain.", "VASP's r²SCAN+rVV10 differs by 1% on 7 energies (of 339 meV per formula unit on average).", "In undoped crystals, on 33 energies (of 350 meV per formula unit on average), the differences from the RPA are 3% for r²SCAN+rVV10, 5% for r²SCAN, 9% for PBEsol, 6% for LDA and 4% for HSE06.", "A doped cell's stress-free phases are searched twice, the second time harder. So a lower form may remain.", "Another quasi-random arrangement of the dopants changed 36 energies between phases by 5% on average, and 27 meV per formula unit at most."], "energy_over_the_wurtzite_phase_meV_per_formula_unit": {"layered hexagonal (held flat)": {"r²SCAN+rVV10": 229.4, "r²SCAN": 239.1, "PBEsol": 210.9, "LDA": 214.9, "HSE06": 233.2, "methods_agree_on_the_sign": "yes"}, "rock salt": {"r²SCAN+rVV10": 403.2, "r²SCAN": 456.8, "PBEsol": 372.9, "LDA": 370.2, "HSE06": 455.5, "methods_agree_on_the_sign": "yes"}, "zinc blende": {"r²SCAN+rVV10": 30.8, "r²SCAN": 30.6, "PBEsol": 27.0, "LDA": 26.9, "HSE06": 35.8, "methods_agree_on_the_sign": "yes"}}, "lowest_of_these": {"r²SCAN+rVV10": "wurtzite", "r²SCAN": "wurtzite", "PBEsol": "wurtzite", "LDA": "wurtzite", "HSE06": "wurtzite"}, "changes": {"from": "GaN, stress-free", "the layered hexagonal (held flat) phase's energy over the wurtzite phase's, in meV per formula unit": {"r²SCAN+rVV10": -260.8, "r²SCAN": -256.3, "PBEsol": -257.2, "LDA": -272.1, "HSE06": -256.5, "methods_agree_on_the_sign": "yes"}, "the rock salt phase's energy over the wurtzite phase's, in meV per formula unit": {"r²SCAN+rVV10": -488.1, "r²SCAN": -490.3, "PBEsol": -487.6, "LDA": -510.4, "HSE06": -499.6, "methods_agree_on_the_sign": "yes"}, "the zinc blende phase's energy over the wurtzite phase's, in meV per formula unit": {"r²SCAN+rVV10": 17.1, "r²SCAN": 16.6, "PBEsol": 15.4, "LDA": 16.1, "HSE06": 16.9, "methods_agree_on_the_sign": "yes"}, "the wurtzite phase's gap, in eV": {"r²SCAN+rVV10": -0.22, "r²SCAN": -0.21, "PBEsol": -0.2, "LDA": -0.29, "HSE06": -0.32, "methods_agree_on_the_sign": "yes"}, "the wurtzite phase's last filled and first empty levels, in eV": {"HSE06": [0.01, -0.31]}}, "phases": {"wurtzite": {"search": "PET-MAD relaxed 51 starts, of which 51 kept this phase, and r²SCAN+rVV10 refined 2.", "r²SCAN+rVV10": {"a_A": 3.287, "c_A": 5.208, "c_over_a": 1.585, "mean_u": 0.3843, "least_and_most_buckling_of_a_column_A": [0.44, 0.69], "volume_per_cation_site_A3": 24.36, "by_element": {"Ga": {"coordination": 3.9, "bond_A": 1.956, "bader_charge_e": 1.64}, "Mg": {"coordination": 4.0, "bond_A": 2.064, "bader_charge_e": 1.7}, "Zr": {"coordination": 3.9, "bond_A": 2.064, "bader_charge_e": 2.29}, "N": {"coordination": 3.9, "bond_A": 1.988, "bader_charge_e": -1.76}}}, "r²SCAN": {"a_A": 3.293, "c_A": 5.225}, "PBEsol": {"a_A": 3.29, "c_A": 5.216}, "LDA": {"a_A": 3.26, "c_A": 5.166}, "gap_eV": {"r²SCAN+rVV10": 2.15, "r²SCAN": 2.15, "PBEsol": 1.69, "LDA": 1.84, "HSE06": 2.94}}, "layered hexagonal (held flat)": {"r²SCAN+rVV10": {"a_A": 3.431, "c_A": 4.6, "c_over_a": 1.341, "mean_u": 0.5, "least_and_most_buckling_of_a_column_A": [0.0, 0.0], "volume_per_cation_site_A3": 23.45, "by_element": {"Ga": {"coordination": 3.8, "bond_A": 1.982, "bader_charge_e": 1.68}, "Mg": {"coordination": 4.4, "bond_A": 2.111, "bader_charge_e": 1.71}, "Zr": {"coordination": 4.5, "bond_A": 2.106, "bader_charge_e": 2.32}, "N": {"coordination": 4.0, "bond_A": 2.021, "bader_charge_e": -1.79}}}, "r²SCAN": {"a_A": 3.434, "c_A": 4.627}, "PBEsol": {"a_A": 3.437, "c_A": 4.598}, "LDA": {"a_A": 3.407, "c_A": 4.554}, "gap_eV": {"r²SCAN+rVV10": 1.68, "r²SCAN": 1.7, "PBEsol": 1.35, "LDA": 1.31, "HSE06": 2.4}, "last_filled_and_first_empty_levels'_shifts_from_the_wurtzite_phase_eV": {"HSE06": [0.45, -0.09]}}, "rock salt": {"search": "PET-MAD relaxed 51 starts, of which 51 kept this phase, and r²SCAN+rVV10 refined 2.", "r²SCAN+rVV10": {"a_A": 4.313, "volume_per_cation_site_A3": 20.06, "by_element": {"Ga": {"coordination": 5.8, "bond_A": 2.127, "bader_charge_e": 1.71}, "Zr": {"coordination": 5.9, "bond_A": 2.188, "bader_charge_e": 2.38}, "Mg": {"coordination": 5.8, "bond_A": 2.193, "bader_charge_e": 1.72}, "N": {"coordination": 5.8, "bond_A": 2.148, "bader_charge_e": -1.82}}}, "r²SCAN": {"a_A": 4.323}, "PBEsol": {"a_A": 4.318}, "LDA": {"a_A": 4.28}, "gap_eV": {"r²SCAN+rVV10": 2.4, "r²SCAN": 2.39, "PBEsol": 1.86, "LDA": 1.93, "HSE06": 3.11}, "last_filled_and_first_empty_levels'_shifts_from_the_wurtzite_phase_eV": {"HSE06": [-0.03, 0.14]}}, "zinc blende": {"search": "PET-MAD relaxed 51 starts, of which 51 kept this phase, and r²SCAN+rVV10 refined 2.", "r²SCAN+rVV10": {"a_A": 4.606, "volume_per_cation_site_A3": 24.43, "by_element": {"Ga": {"coordination": 4.0, "bond_A": 1.958, "bader_charge_e": 1.62}, "Zr": {"coordination": 4.0, "bond_A": 2.061, "bader_charge_e": 2.27}, "Mg": {"coordination": 4.0, "bond_A": 2.065, "bader_charge_e": 1.69}, "N": {"coordination": 3.9, "bond_A": 1.989, "bader_charge_e": -1.74}}}, "r²SCAN": {"a_A": 4.616}, "PBEsol": {"a_A": 4.611}, "LDA": {"a_A": 4.569}, "gap_eV": {"r²SCAN+rVV10": 2.36, "r²SCAN": 2.36, "PBEsol": 1.89, "LDA": 2.06, "HSE06": 3.15}, "last_filled_and_first_empty_levels'_shifts_from_the_wurtzite_phase_eV": {"HSE06": [-0.3, -0.09]}}}, "r²SCAN+rVV10_structure_of_the_wurtzite_phase": {"cell_A": [[9.86, 0.0, 0.0], [0.0, 11.386, 0.0], [0.0, 0.0, 10.417]], "fractional_positions": {"Ga": "0.9934 0.0072 0.9975; 0.1682 0.2413 0.0017; 0.0036 0.1616 0.2503; 0.9947 0.0053 0.5026; 0.1625 0.2482 0.5034; 0.0000 0.1692 0.7497; 0.1692 0.4098 0.7478; 0.9954 0.6718 0.2567; 0.1633 0.9293 0.2515; 0.9972 0.4960 0.5126; 0.9908 0.6676 0.7461; 0.1676 0.9307 0.7504; 0.3292 0.1657 0.2564; 0.5031 0.4045 0.2549; 0.5050 0.2436 0.5087; 0.3371 0.4950 0.0039; 0.5057 0.7547 0.9903; 0.5030 0.9275 0.2554; 0.5108 0.7586 0.5093; 0.4978 0.9153 0.7508; 0.8317 0.2397 0.9952; 0.6669 0.1572 0.2554; 0.6686 0.9974 0.5035; 0.8328 0.2438 0.5057; 0.6678 0.1618 0.7453; 0.8267 0.4115 0.7475; 0.6591 0.5011 0.9920; 0.8341 0.9236 0.2530; 0.6723 0.5001 0.5107; 0.8307 0.7554 0.5061; 0.6690 0.6683 0.7524; 0.8357 0.9220 0.7540", "Mg": "0.1663 0.4079 0.2487; 0.3374 0.0015 0.0001; 0.3376 0.0055 0.4959; 0.3327 0.1616 0.7421; 0.5024 0.4153 0.7453; 0.3401 0.6646 0.7589; 0.6689 0.9941 0.9957; 0.8274 0.7591 0.9950", "Zr": "0.9980 0.4951 0.9868; 0.1566 0.7619 0.9849; 0.1656 0.7584 0.5102; 0.5011 0.2476 0.9926; 0.3334 0.6703 0.2301; 0.3340 0.4940 0.4952; 0.8348 0.4084 0.2511; 0.6705 0.6698 0.2464", "N": "0.9975 0.0016 0.1887; 0.1638 0.2394 0.1881; 0.9969 0.1676 0.4385; 0.1535 0.4156 0.4457; 0.9990 0.0053 0.6884; 0.1565 0.2519 0.6880; 0.9999 0.1723 0.9385; 0.1772 0.4109 0.9414; 0.9969 0.5093 0.1872; 0.1529 0.7589 0.1922; 0.9936 0.6622 0.4467; 0.1532 0.9221 0.4377; 0.9972 0.4983 0.7028; 0.1586 0.7542 0.7091; 0.9912 0.6642 0.9329; 0.1579 0.9315 0.9377; 0.3338 0.0004 0.2037; 0.5030 0.2435 0.1973; 0.3328 0.1827 0.4416; 0.5175 0.4116 0.4420; 0.3339 0.9878 0.6890; 0.5103 0.2446 0.6913; 0.3289 0.1713 0.9413; 0.4975 0.4235 0.9444; 0.3441 0.4923 0.1989; 0.5050 0.7628 0.1861; 0.3405 0.6739 0.4353; 0.5117 0.9131 0.4396; 0.3237 0.4973 0.6864; 0.5096 0.7491 0.6911; 0.3337 0.6638 0.9701; 0.4993 0.9088 0.9351; 0.6687 0.9991 0.1960; 0.8333 0.2380 0.1869; 0.6701 0.1638 0.4423; 0.8346 0.4143 0.4496; 0.6693 0.9973 0.6897; 0.8339 0.2487 0.6909; 0.6743 0.1654 0.9325; 0.8197 0.4083 0.9421; 0.6621 0.4929 0.1869; 0.8403 0.7574 0.1975; 0.6706 0.6650 0.4453; 0.8353 0.9171 0.4425; 0.6764 0.5060 0.6929; 0.8328 0.7538 0.6920; 0.6618 0.6620 0.9435; 0.8442 0.9230 0.9352"}}, "notes_on_the_results": {"doubts": ["In the r²SCAN+rVV10 relaxation's own k-point and electronic state, the zinc blende phase lies at 28.2 meV per formula unit, and not 30.8."]}, "run_times": ["one phase's search with PET-MAD, and its r²SCAN+rVV10 relaxations in our DFT code, 6 runs (96 atoms): 86 to 225 s each on 8 vCPUs (AMD EPYC).", "one route's r²SCAN+rVV10 relaxations and elastic bands in our DFT code, with starts and steps from PET-MAD (96 atoms): 773 s on 8 vCPUs (AMD EPYC).", "r²SCAN+rVV10 single points in our DFT code, with a search for lower electronic states and Bader charges (96 atoms): 957 s on 8 vCPUs (AMD EPYC).", "the phases, bands and saddle relaxed again in r²SCAN, in our DFT code, with steps from PET-MAD (96 atoms): 656 s on 8 vCPUs (Intel Xeon).", "r²SCAN single points in our DFT code, with a search for lower electronic states (96 atoms): 632 s on 8 vCPUs (Intel Xeon).", "the phases, bands and saddle relaxed again in PBEsol, in our DFT code, with steps from PET-MAD (96 atoms): 698 s on 8 vCPUs (Intel Xeon).", "PBEsol single points in our DFT code, with a search for lower electronic states (96 atoms): 293 s on 8 vCPUs (Intel Xeon).", "the phases, bands and saddle relaxed again in LDA, in our DFT code, with steps from PET-MAD (96 atoms): 455 s on 8 vCPUs (AMD EPYC).", "LDA single points in our DFT code, with a search for lower electronic states (96 atoms): 260 s on 8 vCPUs (Intel Xeon).", "HSE06 single points in our DFT code, with a search for lower electronic states (96 atoms): 44 s on one H100."]}